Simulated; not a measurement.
{"formula": "SrRuO3", "space_group": "C2/m", "property": "refractive index and optical absorption", "method": {"name": "r²SCAN by independent particles, moved to HSE06's gap, without excitons, local fields, phonons or spin–orbit coupling", "program": "dft", "known_error": "In our tests on 54 crystals with direct gaps over 1.2 eV, it missed the refractive index measured below the gap by 3% on average, while Abbe numbers were about a quarter too high, and absorption near the edge was often only half the measured."}, "notes": ["The onsets share the error of HSE06's gap. In our tests on 13 compounds of Ru, Rh or Os without moments, to which it gave under 2.3 eV, HSE06's gap was always wider than the measured one, by 0.35 eV on average.", "Coordinates of k are in the reciprocal axes of the conventional cell."], "caution": "Some of these results are doubtful; see the notes after them.", "values": {"refractive_index_at_long_wavelengths": 2.8, "electronic_permittivity": 8.04, "refractive_index_at_589_nm": 3.54, "refractive_index_at_589_nm_by_polarisation": {"at 30° from a": 2.3, "along b": 3.7, "at 41° from c": 4.62}, "birefringence_at_long_wavelengths": 1.129, "birefringence_at_589_nm": 2.321, "abbe_number": null, "onset_of_direct_absorption_at_1_per_μm_eV": 1.85, "onset_above_band_gap_eV": 0.09, "onset_of_direct_absorption_at_10_per_μm_eV": 2.24, "direct_absorption_at_589_nm_per_μm": 9.6, "efficiency_of_an_ideal_solar_cell_0.5_μm_thick_by_direct_absorption_percent": 24.2}, "structure": {"cell": {"a": 12.265, "b": 3.174, "c": 6.7, "beta": 100.74}, "sites": [["Sr", "4i", 0.0993, 0, 0.3726], ["Ru", "4i", 0.2993, 0, 0.143], ["O", "4i", 0.1404, 0, 0.0014], ["O", "4i", 0.2496, 0, 0.6985], ["O", "4i", 0.433, 0, 0.334]], "relaxed_in": "r²SCAN", "starting_structure": "a calculated one from the Alexandria database"}, "ground_state": {"method": "r²SCAN", "program": "dft", "energy_above_hull_meV_per_atom": 131, "magnetic_order": "none"}, "notes_on_the_results": {"notes": ["Every transition is moved up by 0.91 eV, which makes the least direct gap 1.83 eV, as in HSE06. The band gap in HSE06 is 1.77 eV, and without phonons nothing is absorbed between the two.", "The transition across r²SCAN's least direct gap, at a point near k = (0.44, 0.18, −0.34), is forbidden or nearly so: its Kane energy 2|p|²/m is under 0.01 eV. No transition at that point up to 3.0 eV higher has a mean Kane energy of 1 eV.", "Some polarisation reaches 1 per μm at 1.83 eV, and at 2.25 eV all of them do, a spread of 0.42 eV. The first polarisation lies at 37° from a and the last at 27° from a, 64° apart.", "Up to 9 eV, the mean ε₂, smoothed, has 6 peaks, of which the lowest in energy and the most prominent are 13 at 2.5 eV, 11 at 3.2 eV, 6.9 at 6.4 eV and 6.5 at 7.6 eV.", "Light of 589 nm lies above the direct gap, so the index there is the real part of a complex one, which we haven't tested and which can change fast with the wavelength. The mean index doesn't rise from 656 nm to 486, where it is 3.45 and 3.25, so it has no Abbe number.", "The mean indices, the absorption, its onsets and the efficiency are from n and k averaged over the three principal polarisations, whose permittivities are the eigenvalues of the complex tensor. The electronic permittivity is the mean of those eigenvalues in the static limit, and so needn't be the mean index squared. At 589 nm the three polarisations have indices of 2.31, 3.70 and 4.62, and coefficients 4πk/λ of 0.86, 9.1 and 19 per μm. The onsets that are given for single polarisations are for linear ones, which needn't be these. Where the polarisations differ much, a real film or powder can be far from their mean, depending on its grains' size and orientation.", "Sunlight (AM1.5G) offers 20.5 mA/cm² above the band gap of 1.77 eV, of which a film 500 nm thick on a mirror, with no reflection at its front, absorbs 17.9 by direct transitions. With only the radiative loss of a perfect absorber with that gap, a film's efficiency would be 24.2%.", "Spin–orbit coupling, which is left out, narrows the band gap by 0.06 eV, and may move the onsets by as much.", "The remaining notes are on the crystal's structure and ground state.", "The crystal lies 131 meV per atom above another structure of this formula, one from the Materials Project in space group Pnma.", "At its size, the gap in r²SCAN is typically 20 to 40% too narrow, by our tests, and can be under half the real one."]}, "run_times": {"this_property": ["HSE06 single point with band energies (10 atoms, 144 k-points, bands at 5 k-points): 25 s on 16 vCPUs (AMD EPYC).", "r²SCAN single point with independent-particle optics, 2 runs (10 atoms, 270 k-points): 22 s (1 k-point for the optics, 34 empty bands) and 5.7 min (49 empty bands) on 4 vCPUs (AMD EPYC).", "Together these used 31 vCPU-minutes."]}}